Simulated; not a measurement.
{"formula": "Zr2Rh5Si", "space_group": "Pbam", "property": "optical response and colour of a metal", "method": {"name": "r²SCAN", "program": "dft", "known_error": "In our tests on 21 metals, its reflectance near 633 nm missed the measured one by 4 percentage points in the median, but by 19 to 28 in copper, TiN and AuAl₂, and in an earlier test by 38 in VN."}, "notes": ["The spectrum is that of independent particles, without local fields or spin–orbit coupling. The free electrons' damping isn't calculated, but taken as 0.1 eV. The transitions between bands are smeared by 0.1 eV, and their lifetimes, which would smooth peaks and dips, are left out.", "A reflectance is a flat surface's at normal incidence, and the colour is that of its mirror reflection in daylight. They and ε are means over polarisations. The film is free-standing and has that mean ε, and the sunlight is AM1.5G. The sphere is far smaller than the wavelength, and a value for a range is a mean over photon energy.", "The lowest plasmon is taken as the first energy at which ε₁ rises through zero with an ε₂ under 2, or under 5 if that zero is sharp. The strongest peak of energy loss can lie far higher. Over 8 eV ε₁ often grazes zero, so the plasmon can be many eV wide, and another zero could have counted. Its energy hasn't been tested against measurement."], "values": {"unscreened_plasma_energy_of_free_electrons_eV": 2.74, "least_unscreened_plasma_energy_over_polarisations_eV": 2.25, "polarisation_of_plasmon_and_onset": "along a", "lowest_plasmon_eV": 14.04, "interband_onset_eV": null, "reflectance_percent": {"450 nm": 53, "550 nm": 54, "633 nm": 54, "650 nm": 54}, "permittivity_at_633_nm": {"ε1": 15, "ε2": 28}, "interband_ε2": {"0.5 eV": 40, "0.75 eV": 25, "1 eV": 26, "1.25 eV": 23, "1.5 eV": 24, "2 eV": 28, "3 eV": 22, "5 eV": 13}, "colour_CIELAB": {"L*": 79, "a*": 0, "b*": 1, "C*": 1}, "sunlight_absorbed_by_an_opaque_piece_percent": 46, "daylight_through_a_10_nm_film_percent": 16, "width_of_hyperbolic_range_eV": 0.0, "absorption_of_a_small_sphere_in_water_um2_per_um3": {"400 to 700 nm": 8.5, "700 to 1350 nm": 3.4}, "mean_interband_ε2_from_800_to_2500_nm": 26}, "structure": {"cell": {"a": 5.543, "b": 10.829, "c": 3.999}, "sites": [["Zr", "4g", 0.1789, 0.1406, 0], ["Rh", "2b", 0, 0, 0.5], ["Rh", "4g", 0.1816, 0.3972, 0], ["Rh", "4h", 0.0681, 0.7417, 0.5], ["Si", "2d", 0, 0.5, 0.5]], "relaxed_in": "r²SCAN", "starting_structure": "a guess, made by putting other elements into another crystal's structure, and relaxing or resizing it with learned potentials"}, "ground_state": {"method": "r²SCAN", "program": "dft", "energy_above_hull_meV_per_atom": 0, "magnetic_order": "none"}, "notes_on_the_results": {"notes": ["The free electrons' plasma energy is 2.74 eV (3.3 along a, 2.2 along b and 2.5 along c). The plasmon is given for light polarised along a, where the crystal conducts best. That polarisation's ε₁ first rises through zero at 0.64 eV, but with an ε₂ of 21 that is too damped to count as a plasmon. The lowest zero that is sharp, or has little loss, is the plasmon at 14.04 eV.", "Up to 8 eV, the mean ε₂ of the transitions between bands has a local peak of 28 at 2.0 eV. For light polarised along a, the ε₂ of the transitions between bands is already over 1 at 0.3 eV, the lowest energy that is looked at, so no onset is given. A clear window, in which it stays under 1 just above the plasmon, is looked for only where the plasmon lies under 5 eV.", "At 633 nm, depending on the polarisation, it reflects 57% along a, 56% along b and 50% along c, a contrast of 7 points.", "The absorption of a small sphere of it in water has no strong, clear peak between 0.5 and 5 eV, but rises to 41 μm² per μm³ by 5 eV. The sphere's plasmon needs ε₁ near −3.5 and a small ε₂.", "From 0.43 eV to 0.87 eV, ε₁ is negative for one polarisation and positive for another, and that is the widest of several such stretches. But to count as hyperbolic it has to be larger in size than ε₂ in both, and no such range is 0.05 eV wide. Within that stretch it comes nearest at 0.54 eV, where ε is −13 + 26i along a, 13 + 28i along b and −9.7 + 70i along c."]}, "run_times": {"this_property": ["r²SCAN single point with independent-particle optics (16 atoms, 240 k-points, 120-point k-mesh for the optics, 257 bands, k·p interpolation between the k-points): 4.2 min on 4 vCPUs (AMD EPYC)."]}}